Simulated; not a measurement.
{"material": "amorphous Al₆₄Ti₁₉Si₁₁Zn₆ oxide", "family": "silicate glasses and oxynitrides", "design": {"base": "Al", "second": "Ti", "second_percent": 19, "third": "Zn", "third_percent": 6, "fourth": "Si", "fourth_percent": 11, "nitrogen": 0}, "nominal_atomic_percent": {"Al": 24.43, "O": 61.83, "Si": 4.2, "Ti": 7.25, "Zn": 2.29}, "method": "The learned potential PET-MAD-S 1.6 cooled 6 melts of about 98 atoms (starting temperature 2900 to 3500 K) at 65 to 78 K/ps, with its pressure corrected to DFT's, to 45% of their starting temperature, and then to 300 K in a few ps. r²SCAN+rVV10 then relaxed each glass's atoms and volume at 0 K. Springs kept the hot anions from pairing. So fast a quench leaves more disorder than a real glass has, and the composition may really crystallise or unmix. VASP then calculated the cells in r²SCAN+rVV10 at one k-point, without spin. A cell counts as relaxed if no force is over 0.15 eV/Å. A learned potential proposes how the ions follow a strain or a field, and directions in which it slides are pinned. That can leave one cell's modulus a fifth too high. The moduli are Voigt's averages, an upper bound. Neighbours are counted within 1.32 times the cation's usual distance to its three nearest anions, and their means are over the cations. The mean bond length averages each kind of bond's median. The formation energy is from the elements' crystals and molecules, whose runs had their own cutoff and k-meshes, with no correction. The electrons' responses are plain r²SCAN's. The spectrum is of independent electrons on a finer mesh, with the empty bands raised by HSE06's shift. Tauc's line is fitted where α is 30,000 to 200,000 per cm, and no gap is given where it ends well below the cells' lowest transitions. The index is at 633 nm, from ε∞ in a finite field, with that spectrum's dispersion.", "check_against_measurements": {"summary": "Against measurements on dense films and bulk glasses of oxides and oxynitrides, this method's mean error, and its root-mean-square error in a change, were: density 1% low and 5% (45 cases); Young's modulus 18% low and 21% (29 cases); index 1% high and 3% (34 cases); dielectric constant κ 3% low and 37% (76 cases); Tauc gap 13% low and 23% (31 cases, and 1 with no value). Over amorphous materials of all sorts, they were 1% high and 2% for 50 bond lengths, and 1% high and 13% for 53 coordination numbers. No formation energy or thermal conductivity was compared.", "properties": {"density": {"bar": "met", "least_change_taken_as_resolved": "12%"}, "Young's modulus": {"bar": "missed, with an error in a change of 21% (23% among films), against a bar of 11% and 64% for predicting no change", "least_change_taken_as_resolved": "26%"}, "refractive index": {"bar": "missed, with an error in a change of 4.1% among films, against a bar of 3.5% and 19% for predicting no change", "least_change_taken_as_resolved": "7%"}, "dielectric constant κ": {"bar": "missed, with an error in a change of 37% (45% among films), against a bar of 15% and 90% for predicting no change", "least_change_taken_as_resolved": "45%"}, "Tauc gap": {"bar": "missed, with an error in a change of 23%, against a bar of 9% and 39% for predicting no change", "least_change_taken_as_resolved": "26%"}, "mean bond length": {"bar": "missed, with an error in a change of 2.7% among films, against a bar of 2% and 22% for predicting no change", "least_change_taken_as_resolved": "4%"}, "mean coordination number": {"bar": "missed, with an error in a change of 13% (15% among films), against a bar of 10% and 69% for predicting no change", "least_change_taken_as_resolved": "17%"}}}, "density_g_per_cm3": {"mean": 3.321, "standard_error": 0.041, "cells": 6}, "youngs_modulus_gpa": {"mean": 136.215, "standard_error": 10.227, "cells": 6}, "refractive_index": {"mean": 1.803, "standard_error": 0.008, "cells": 4}, "static_dielectric_constant": {"mean": 10.498, "standard_error": 0.425, "cells": 4}, "tauc_gap_ev": {"mean": 4.479, "standard_error": 0.034, "cells": 4}, "mean_coordination": {"mean": 4.689, "standard_error": 0.037, "cells": 6}, "mean_bond_length_angstrom": {"mean": 1.832, "standard_error": 0.004, "cells": 6}, "formation_energy_ev_per_atom": {"mean": -3.119, "standard_error": 0.009, "cells": 6}, "reuss_lower_bound_on_youngs_modulus_gpa": 129.881, "neighbours": {"Al": {"O": {"number": 4.66, "median_distance_angstrom": 1.814}}, "O": {"Al": {"number": 1.838, "median_distance_angstrom": 1.814}, "Si": {"number": 0.274, "median_distance_angstrom": 1.633}, "Ti": {"number": 0.611, "median_distance_angstrom": 1.925}, "Zn": {"number": 0.167, "median_distance_angstrom": 2.019}}, "Si": {"O": {"number": 4.0, "median_distance_angstrom": 1.633}}, "Ti": {"O": {"number": 5.186, "median_distance_angstrom": 1.925}}, "Zn": {"O": {"number": 4.692, "median_distance_angstrom": 2.019}}}, "spectrum": {"note": "Near and below the gap it includes the defect states that so fast a quench leaves.", "photon_energy_ev": [3.5, 4.0, 4.5, 5.0, 5.5, 6.0, 6.5, 7.0, 7.5], "epsilon_2": [0.0, 0.003, 0.032, 0.29, 0.706, 1.564, 1.843, 1.838, 2.088]}, "notes_on_the_results": {"remarks": ["HSE06's highest filled and lowest empty levels at Γ, which may be a defect's, lie 3.96, 4.13, 4.42, 4.29 eV apart in the cells. It puts the six levels on each side of the gap 1.33 eV further apart, on average, than r²SCAN does.", "Tauc's line is fitted to the cells' mean r²SCAN spectrum of independent electrons, raised by that much, where α is 30,000 to 200,000 cm⁻¹. α first reaches 10,000 cm⁻¹ at 4.80 eV and 100,000 cm⁻¹ at 5.60 eV.", "The cells' own indices are 1.822, 1.786, 1.808, 1.795, and those cells' mean density is 3.322 g/cm³."]}, "run_times": ["melt and quench on the learned potential PET-MAD-S 1.6 (with VASP's single points, to correct its pressure), 6 runs (97 to 100 atoms): 6,785 to 7,317 s each on 4 vCPUs (AMD EPYC, Intel Xeon).", "r²SCAN+rVV10 relaxation in VASP, 6 runs (97 to 100 atoms): 503 to 920 s each on 16 vCPUs (AMD EPYC, Intel Xeon).", "r²SCAN response to a field in VASP, 4 runs (97 to 100 atoms): 814 to 1,501 s each on 16 vCPUs (AMD EPYC, Intel Xeon).", "r²SCAN+rVV10 force constants in VASP, 4 runs (97 to 100 atoms): 761 to 1,165 s each on 16 vCPUs (AMD EPYC, Intel Xeon).", "r²SCAN+rVV10 elastic constants in VASP, 6 runs (97 to 100 atoms): 1,253 to 1,885 s each on 16 vCPUs (AMD EPYC, Intel Xeon).", "HSE06 levels in VASP, 4 runs (97 to 100 atoms): 130 to 229 s each on 16 vCPUs (AMD EPYC, Intel Xeon).", "r²SCAN optical spectrum in VASP, 4 runs (97 to 100 atoms): 335 to 589 s each on 16 vCPUs (AMD EPYC, Intel Xeon)."]}